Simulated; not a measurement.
{"formula": "Pt3In2Ge", "space_group": "Cmcm", "property": "electric field gradients and quadrupole couplings", "method": {"name": "r²SCAN", "program": "dft", "known_error": "These runs use's own PAW data, which differ from the ground state's."}, "notes": ["The gradients are for atoms at rest. Vzz is the tensor's principal value of largest size. A coupling is the size of eQVzz/h, for the isotope's tabulated quadrupole moment Q (Stone, IAEA, INDC(NDS)-0833, 2021). A site's number counts its element's sites in the structure's order.", "Spin–orbit coupling is left out, which can move the gradients at and beside Pt and In. In our tests it moved some heavy elements' by next to nothing, and Bi's in Bi₂Se₃ by over half."], "caution": "Some of these results are doubtful; see the notes after them.", "values": {"sites": {"Pt1": {"Vzz_1e21_V_per_m2": -26.6, "asymmetry": 0.07, "Vzz_axis": "towards a neighbouring Pt"}, "Pt2": {"Vzz_1e21_V_per_m2": -27.3, "asymmetry": 0.12, "Vzz_axis": "along c (towards a neighbouring Pt)"}, "In": {"Vzz_1e21_V_per_m2": -9.87, "asymmetry": 0.33, "isotope": "115In", "quadrupole_coupling_size_MHz": 184, "highest_NQR_line_MHz": 30.4}, "Ge": {"Vzz_1e21_V_per_m2": 6.0, "asymmetry": 0.69, "isotope": "73Ge", "quadrupole_coupling_size_MHz": 28.4, "highest_NQR_line_MHz": 4.55}}}, "structure": {"cell": {"a": 11.895, "b": 6.904, "c": 5.531}, "sites": [["Pt", "4a", 0, 0, 0], ["Pt", "8e", 0.3613, 0, 0], ["In", "8g", 0.1803, 0.1588, 0.25], ["Ge", "4c", 0, 0.6932, 0.25]], "relaxed_in": "r²SCAN", "starting_structure": "a guess, made by putting other elements into another crystal's structure, and relaxing or resizing it with learned potentials"}, "ground_state": {"method": "r²SCAN", "program": "dft", "energy_above_hull_meV_per_atom": 0, "magnetic_order": "none"}, "notes_on_the_results": {"notes": ["By Löwdin's projections in the DFT code, Pt1's d orbitals hold 9.04 electrons, and dxy + dx²−y² − (dxz + dyz)/2 − dz² is +0.12, with z along the axis of Vzz; Pt2's d orbitals hold 9.04 electrons, and dxy + dx²−y² − (dxz + dyz)/2 − dz² is +0.10, with z along the axis of Vzz. These counts move charge from anions to cations, so they compare only between sites with like neighbours, and to about 0.03 electron. A positive imbalance makes Vzz more positive, but uneven p orbitals, which aren't counted, often outweigh it.", "The gradient at Pt1 and Pt2 is what is left of large parts that cancel.", "At In and Ge, a coarser mesh of k-points may change the gradient by up to a quarter, or by 0.04 × 10²¹ V/m² where it is small.", "We haven't compared a gradient at Pt1 and Pt2 with measurement, so the known error doesn't cover it."]}, "run_times": {"this_property": ["r²SCAN single point with electric field gradients (12 atoms, 864 k-points): 43 s on 4 vCPUs (Intel Xeon).", "r²SCAN single point with electric field gradients on a coarser k-mesh as a check (12 atoms, 441 k-points): 40 s on 4 vCPUs (Intel Xeon).", "r²SCAN single point (12 atoms, 441 k-points): 17 s on 16 vCPUs (AMD EPYC).", "Together these used 10 vCPU-minutes."]}}